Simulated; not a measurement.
{"formula": "Ta3Ge", "space_group": "I-4", "property": "vacancy", "of": {"defect": "Ta vacancy", "site": ["Ta", "8g", 0.0152, 0.1441, 0.2404], "charge": 0}, "method": {"name": "r²SCAN supercell, relaxed in a fixed cell", "program": "dft", "known_error": "In 25 pure metals the vacancy's energy was 0.3 eV from the measured one on average and up to 1.1 eV off; no alloy or metallic compound was checked, and of magnetic compounds only two oxides, whose O vacancies were 0.3 and 0.9 eV too high."}, "notes": ["It is in a supercell of 48 atoms that repeats every 10.4 Å.", "In the compound the chemical potential of Ta is at most its element's, and wherever it is lower, the vacancy costs less by as much.", "An element's sites are numbered in the order in which the structure lists them.", "The values leave out spin–orbit coupling.", "The remaining notes are on the crystal's structure and ground state.", "A real form can lie above another if it is made at high pressure or temperature. DFT can also misrank two forms, as r²SCAN puts rutile above anatase, and hcp Co above bcc."], "structure": {"cell": {"a": 10.354, "c": 5.157}, "sites": [["Ta", "8g", 0.0152, 0.1441, 0.2404], ["Ta", "8g", 0.084, 0.5986, 0.0205], ["Ta", "8g", 0.1893, 0.7151, 0.4903], ["Ge", "8g", 0.0271, 0.2093, 0.7366]], "relaxed_in": "r²SCAN", "starting_structure": "a calculated one from the Materials Project"}, "values": {"formation_energy_with_its_atom_put_in_its_element_eV": 2.19, "the_same_with_no_atom_moved_eV": 2.61, "element_as": "bcc Ta (space group Im-3m)", "change_of_net_moment_muB": 0.0}, "ground_state": {"method": "r²SCAN", "program": "dft", "energy_above_hull_meV_per_atom": 19, "magnetic_order": "none"}, "notes_on_the_results": {"notes": ["Of the sites that DFT relaxed, the cheapest is Ta1.", "Relaxing moves the nearest atoms: 4 Ge by 0.06 to 0.19 Å inwards; 4 Ta by 0.03 Å inwards on average.", "A learned potential (PET-OMat) gave DFT its first guesses, and found no other low minimum by pushing the atoms around this vacancy. Also relaxed: Ta3, 0.80 eV higher (its largest move is Ge's 0.23 Å). That comparison is only on the relaxation's coarser k-points. A further site was relaxed only with that potential, which puts Ta2 higher, though it can misrank them.", "The remaining notes are on the crystal's structure and ground state.", "The crystal lies 19 meV per atom above another structure of this formula, one from the Materials Project in space group P4_2/n."]}, "run_times": {"this_property": ["The learned potential PET-OMat, relaxations of a supercell with a vacancy (47 atoms, 3 defect positions): 24 s on 16 vCPUs (AMD EPYC).", "r²SCAN relaxation in a fixed cell, 3 runs (3×3×3 k-mesh, 5 steps): from 76 s (48 atoms) to 87 s (47 atoms) on 16 vCPUs (AMD EPYC), summing to 4.0 min.", "r²SCAN single point, 8 runs: from 46 s (47 atoms, 3×3×3 k-mesh) to 4.4 min (47 atoms, 200 k-points) on 16 vCPUs, summing to 17 min.", "r²SCAN single point (16 atoms, 81 k-points): 18 s on 4 vCPUs (AMD EPYC).", "Together these used 5.6 vCPU-hours.", "Its runs, timed or not, include those on the perfect crystal, but not any shared ones behind its element's energy."]}}